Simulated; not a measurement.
{"formula": "WTe2", "space_group": "R3m", "property": "Seebeck coefficient against doping and temperature", "of": {"carriers": "holes"}, "method": {"name": "Boltzmann equation at a constant relaxation time, on r²SCAN's bands with spin–orbit coupling and without rVV10", "program": "The DFT code and BoltzTraP2 26.3.1", "known_error": "In our tests on 18 doped crystals with gaps under 1 eV in r²SCAN, it missed 76 measured coefficients by 24 μV/K in the median, and nine in ten by under 100."}, "notes": ["BoltzTraP2 interpolated the bands from 421 k-points that symmetry leaves distinct, and misses further points near the edges by about 1 meV.", "Each mass is that of one parabolic band with as many holes and the same conductivity or Seebeck coefficient. Those are of the holes alone, and count the undoped crystal's own among them.", "While one sign of carrier conducts, the coefficient depends on how the relaxation time changes with energy, and not on its length. The second set of values has scattering in proportion to the density of states, which in doped crystals missed measurements by more, nearly always falling short, and sometimes had the wrong sign.", "The highest power factor is sought among the dopings of 10¹⁷ to 10²¹ per cm³ that give the coefficient the carriers' own sign, and leave the Fermi level within 0.5 eV of the gap.", "Doping only moves the Fermi level in the static crystal's bands, which is crude at 10²¹ per cm³. Phonon drag and polarons are left out, and whether the crystal can be so doped or so heated isn't calculated.", "The remaining notes are on the crystal's structure and ground state.", "Without spin–orbit coupling, a narrow gap in r²SCAN+rVV10 of a compound of Sb, Te, Hg or Tl can be too wide as well as too narrow.", "With spin–orbit coupling a gap in r²SCAN+rVV10 is usually too narrow, so it needn't be nearer the real one than the gap without."], "caution": "Some of these results are doubtful; see the notes after them.", "values": {"net_doping_per_cm3": [1e+18, 1e+19, 1e+20, 1e+21], "seebeck_coefficient_microvolt_per_K": {"300 K": [501, 304, 117, 34], "600 K": [575, 385, 196, 69], "900 K": [58, 405, 253, 105]}, "seebeck_coefficient_with_scattering_by_density_of_states_microvolt_per_K": {"300 K": [478, 280, 83, 5], "600 K": [532, 338, 142, 12], "900 K": [222, 364, 188, 31]}, "seebeck_coefficient_by_axis_microvolt_per_K": {"a": {"300 K": [501, 303, 115, 30], "600 K": [573, 382, 191, 63], "900 K": [104, 405, 247, 100]}, "c": {"300 K": [665, 473, 310, 67], "600 K": [692, 564, 354, 121], "900 K": [-349, 410, 370, 155]}}, "conductivity_over_relaxation_time_1e18_per_ohm_m_s": {"300 K": [0.055, 0.55, 4.9, 27], "600 K": [0.045, 0.44, 4.1, 25], "900 K": [0.13, 0.37, 3.4, 23]}, "conductivity_over_relaxation_time_by_axis_1e18_per_ohm_m_s": {"a": {"300 K": [0.082, 0.82, 7.3, 36], "600 K": [0.066, 0.65, 5.9, 34], "900 K": [0.18, 0.53, 4.8, 32]}, "c": {"300 K": [0.00072, 0.0075, 0.12, 7.6], "600 K": [0.0029, 0.028, 0.35, 7.5], "900 K": [0.04, 0.054, 0.51, 7.1]}}, "undoped_seebeck_coefficient_microvolt_per_K": {"600 K": -100, "900 K": -109}, "undoped_seebeck_coefficient_with_scattering_by_density_of_states_microvolt_per_K": {"600 K": 130, "900 K": 98}, "undoped_seebeck_coefficient_by_axis_microvolt_per_K": {"a": {"600 K": -21, "900 K": -60}, "c": {"600 K": -724, "900 K": -462}}, "undoped_conductivity_over_relaxation_time_1e18_per_ohm_m_s": {"600 K": 0.0058, "900 K": 0.13}, "undoped_conductivity_over_relaxation_time_by_axis_1e18_per_ohm_m_s": {"a": {"600 K": 0.0077, "900 K": 0.17}, "c": {"600 K": 0.002, "900 K": 0.048}}, "undoped_carriers_of_each_sign_per_cm3": {"600 K": 6.1e+16, "900 K": 1.6e+18}, "fermi_level_below_the_valence_band_top_eV": {"300 K": [-0.1, -0.04, 0.05, 0.25], "600 K": [-0.25, -0.13, 0.01, 0.24], "900 K": [-0.36, -0.24, -0.05, 0.21]}, "conductivity_mass_in_electron_masses": {"300 K": [0.51, 0.52, 0.57, 1.1], "600 K": [0.64, 0.64, 0.69, 1.1], "900 K": [0.79, 0.8, 0.84, 1.2]}, "seebeck_mass_in_electron_masses": {"300 K": [1.1, 1.0, 0.94, 1.1], "600 K": [1.0, 1.0, 1.0, 1.2], "900 K": [1.1, 1.1, 1.1, 1.3]}, "highest_power_factor_over_relaxation_time_1e10_W_per_m_K2_s": {"300 K": 7.5, "600 K": 16, "900 K": 27}, "doping_at_that_power_factor_per_cm3": {"300 K": 5e+19, "600 K": 2e+20, "900 K": 4e+20}, "seebeck_coefficient_at_that_power_factor_microvolt_per_K": {"300 K": 169, "600 K": 157, "900 K": 147}, "gap_of_these_bands_eV": 0.79}, "structure": {"cell": {"a": 3.543, "c": 21.452}, "sites": [["W", "3a", 0, 0, 0], ["Te", "3a", 0, 0, 0.2496], ["Te", "3a", 0, 0, 0.4172]], "relaxed_in": "r²SCAN+rVV10", "starting_structure": "a calculated one from the Open Quantum Materials Database"}, "ground_state": {"method": "r²SCAN+rVV10", "program": "dft", "energy_above_hull_meV_per_atom": 35, "magnetic_order": "none"}, "notes_on_the_results": {"notes": ["The undoped crystal's own electrons and holes change the coefficient by 10 μV/K or more up to 10¹⁹ per cm³ at 900 K, and the second set's often at heavier doping and lower temperature too. Those values hang on the gap, and on giving electrons and holes the same relaxation time. r²SCAN usually makes a gap too narrow. HSE06 gives these bands a gap of 0.96 eV.", "The bands have a gap of 0.79 eV, against a gap of 1.08 eV without spin–orbit coupling.", "Within 0.3 eV of their top, the valence bands have maxima at a point near k = (0.33, 0.33, 0.5) (2 valleys, in one spin–orbit branch) and at the zone-boundary point k = (0, 0, 1.5) (one valley, 0.10 eV lower). Here k is in the reciprocal axes of the conventional cell. Valleys with a barrier of under 15 meV between them count as one. Where the coupling parts the spins, a valley that is named for a point may lie beside it.", "The undoped values hang on the gap, and the coefficient above all on the assumption that electrons and holes have the same relaxation time. At 600 and 900 K the two sets disagree even in its sign, so the bands alone don't settle it. At 600 K they hold only for a perfect crystal, since a real one's defects can outnumber so few carriers. At 300 K the gap is too wide for the sums to give them.", "The values without an axis are for grains of all orientations side by side. It can conduct under 5% as well along c as it does at best, so the coefficient there is of little use, and a few carriers of the other sign can set it.", "The remaining notes are on the crystal's structure and ground state.", "The crystal lies 35 meV per atom above another structure of this formula, one from the Materials Project in space group Pmn2_1."]}, "run_times": {"this_property": ["r²SCAN single point, 2 runs (3 atoms): 5 s (196 k-points) and 7 s (578 k-points) on 4 vCPUs (AMD EPYC).", "r²SCAN single point with band energies, 2 runs (3 atoms, 196 k-points): 6 s (bands at 36 k-points) and 7 s (bands at 95 k-points) on 4 vCPUs (AMD EPYC).", "r²SCAN+SOC single point with band energies (3 atoms, 196 k-points, bands at 66 k-points): 27 s on 4 vCPUs (Intel Xeon).", "r²SCAN+SOC single point with band energies, 2 runs (3 atoms, 196 k-points): 12 s (bands at 165 k-points) and 13 s (bands at 222 k-points) on 16 vCPUs (Intel Xeon).", "BoltzTraP2, band interpolation and Boltzmann transport (3 atoms, 10 bands, 421 irreducible k-points): 8 s on 4 vCPUs (AMD EPYC).", "BoltzTraP2, band interpolation and search for valleys (3 atoms, 10 bands, 421 irreducible k-points): 4 s on 4 vCPUs (AMD EPYC).", "Together these used 11 vCPU-minutes."]}}